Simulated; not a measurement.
{"material": "amorphous SiO₂/largely crystalline HfO₂ with an oxide layer of 50% Be and 50% Nb", "family": "dipole layers between amorphous silica and largely crystalline hafnia", "design": {"dopant": "Nb", "codopant": "Be", "share": 50}, "added_cations_1e14_per_cm2": {"Be": 3.63, "Nb": 3.63}, "method": "Learned potentials made this structure. NEP89 quenched the two films, and PET-MAD relaxed them, and then, with every mass set to 25 u, melted the middle of the stack at 5000 K, held it at 3200 K for 4.5 ps, cooled it to 1400 K in 9 ps and then to 100 K, and relaxed it. r²SCAN at 500 eV (PAW, Γ point, dipole correction) then relaxed it for up to 12 steps, towards 0.12 eV/Å. Atoms tagged 0 stayed where the potentials put them, and those tagged 2 moved as one body. The undoped stacks' and crystalline oxides' values were calculated beforehand in the DFT code, with the same PAW files. A threshold shift is the vacuum step of a blank, which is the same stack with a layer of HfO₂, less this stack's.", "check_against_measurements": "This method missed its check: for six elements, differences between mean shifts were 0.32 V off, where 0.25 was allowed and predicting no change gives 0.44. That supports a large change's direction, and not its size. The other quantities are unchecked. No measured shift was compared for Be. No measured shift was compared for Nb.", "limits": "There is no silicon channel, gate metal or fixed charge, and the layer was put at the interface by hand. The potentials have no explicit long-range electrostatics. PET-MAD's energies favour large dipoles more than r²SCAN's do, so it probably exaggerates differences between layers. The slab's free faces can set its gap. The melt's height is fixed by an assumed volume for each oxide, which the added thickness mostly repeats.", "note": "This is one small glass. Its step scatters from glass to glass by 0.6 to 1.2 V, depending on the layer, so only the mean of many is a prediction. A state's shares are as the DFT code divides it among the atoms, and another division would give other shares.", "zero_of_the_shifts": "The blank only adds HfO₂ to HfO₂, which should shift nothing, yet its vacuum step lies 0.26 ± 0.05 V from that of the stack with no layer, for an unknown cause. So the zero of these shifts is unsure by about that much, and those from the blank were mostly more negative than the measured ones. This layer's mean shift is negative from the blank and positive from the stack with no layer, so the calculation doesn't show which way it moves a threshold.", "threshold_shift_of_all_cells_V": {"mean": -0.103, "standard_error": 0.074, "cells": 126, "mean_from_the_stack_with_no_layer": 0.166}, "r2SCAN": {"vacuum_step_hafnia_less_silica_eV": -0.872, "slab_gap_eV": 2.925, "highest_filled_state_shares": {"O": 0.95, "Si": 0.0, "Hf": 0.05, "Be": 0.0, "Nb": 0.0}, "lowest_empty_state_shares": {"O": 0.31, "Si": 0.02, "Hf": 0.02, "Be": 0.01, "Nb": 0.64}, "threshold_shift_V": -0.48, "largest_force_left_eV_per_angstrom": 0.089, "dopants": {"Be": {"effective_coordination_number": 3.55, "oxygen_bond_angstrom": 1.6, "share_of_its_oxygens_on_Si": 0.43, "share_of_its_oxygens_on_Hf": 0.64}, "Nb": {"effective_coordination_number": 4.28, "oxygen_bond_angstrom": 1.894, "share_of_its_oxygens_on_Si": 0.26, "share_of_its_oxygens_on_Hf": 0.68}}, "Si_O_Si_bridges": 41, "oxygens_on_one_Si": 14, "O_O_bonds": 0}, "structure_from_the_learned_potentials": {"cell_angstrom": [10.5, 10.5, 28.0], "elements": "O O O O Si O O Si O Si O Si O O O O O Si Si O O Si Si Si O Si O O O Si O O O Si Si O O O Si O Si O O Si O Si O O Si O O O O O Si O O O O O O Si O Si Si O O O Si O O Si O O Hf O O O O O Hf O Hf Hf O O O Hf Hf O Hf Hf O O Hf Hf O O O O O O O O O Hf O O Hf Hf O O O O O O O Hf O O O Hf Hf Hf O Hf Hf O O O Hf O O O Hf O O O Hf O Hf O Hf O Be O O O Nb Be O O Nb O Be O O O O O O Nb O O Nb Be", "tags": "1110101011001110101010100111111101010000011100000000000110011100111100011122121222121121222221111111221212212122121121211121112222122112211121221111111111111111111111", "positions_angstrom": [[0.472, 8.413, 12.17], [7.584, 8.27, 9.373], [10.075, 2.631, 12.257], [5.884, 2.443, 5.294], [0.72, 1.816, 11.424], [0.564, 1.267, 5.21], [7.291, 2.102, 12.144], [8.22, 1.629, 8.095], [8.939, 6.136, 9.252], [3.128, 5.962, 9.993], [4.979, 0.571, 7.06], [3.121, 4.092, 7.477], [6.161, 8.896, 11.539], [0.344, 9.028, 9.569], [1.483, 9.106, 14.351], [8.508, 2.124, 5.055], [8.736, 9.441, 11.274], [9.2, 8.319, 5.672], [1.569, 8.269, 8.807], [8.0, 7.351, 5.066], [5.451, 0.65, 9.736], [5.835, 0.018, 8.313], [7.553, 8.373, 10.976], [1.862, 1.843, 8.572], [3.276, 1.653, 5.426], [4.288, 8.083, 8.706], [8.293, 2.038, 9.663], [3.37, 4.871, 8.844], [10.206, 5.698, 11.707], [10.325, 9.379, 11.074], [8.047, 4.338, 10.951], [1.788, 6.807, 9.5], [7.012, 6.582, 7.343], [8.832, 5.743, 10.848], [3.934, 6.487, 5.964], [3.003, 9.033, 9.041], [9.583, 1.3, 7.291], [5.411, 6.386, 5.27], [4.66, 1.943, 6.244], [0.157, 7.94, 5.022], [6.974, 6.236, 5.742], [8.676, 4.442, 13.938], [3.265, 1.961, 9.45], [7.373, 2.907, 10.711], [1.915, 0.639, 7.48], [9.534, 1.0, 5.688], [1.792, 3.168, 7.609], [2.84, 7.321, 5.105], [8.152, 7.243, 8.303], [7.395, 0.229, 7.906], [2.162, 9.77, 5.219], [4.149, 7.168, 7.406], [7.429, 4.682, 5.423], [3.195, 5.057, 6.189], [1.643, 8.293, 5.602], [4.466, 2.009, 11.813], [4.38, 7.079, 9.989], [9.048, 9.944, 5.421], [7.467, 2.858, 7.336], [7.92, 6.904, 11.569], [5.875, 3.127, 10.071], [6.694, 2.109, 13.671], [4.41, 3.12, 7.334], [1.981, 0.748, 5.835], [4.693, 2.003, 10.204], [0.796, 2.022, 9.805], [5.543, 8.969, 8.377], [3.471, 0.174, 15.284], [7.337, 3.072, 5.728], [9.196, 7.953, 7.275], [1.437, 8.235, 7.199], [1.941, 9.929, 15.623], [5.548, 0.946, 13.882], [8.007, 0.29, 18.083], [2.157, 0.435, 22.55], [0.404, 6.834, 22.974], [5.472, 7.807, 16.85], [2.16, 9.682, 20.965], [5.237, 8.835, 14.476], [5.658, 9.689, 20.962], [9.156, 0.437, 22.548], [5.657, 7.162, 21.163], [0.742, 1.801, 17.58], [5.657, 0.439, 22.546], [4.065, 5.756, 18.727], [6.722, 5.803, 18.643], [5.657, 1.912, 21.156], [5.534, 4.26, 18.871], [7.408, 8.276, 21.446], [7.408, 4.394, 22.919], [5.656, 5.689, 22.55], [0.408, 3.022, 21.448], [3.908, 4.393, 22.922], [0.58, 3.446, 14.993], [7.382, 1.832, 17.224], [2.47, 4.454, 15.426], [8.024, 1.836, 14.729], [3.776, 3.297, 19.375], [2.686, 7.612, 12.547], [1.747, 5.711, 16.829], [0.407, 4.392, 22.919], [9.158, 7.157, 21.153], [6.206, 3.575, 14.08], [7.41, 6.836, 22.972], [7.391, 8.363, 19.328], [7.408, 3.026, 21.445], [2.157, 7.155, 21.159], [5.728, 0.643, 16.424], [3.906, 8.274, 21.449], [9.286, 4.239, 18.746], [7.407, 9.644, 22.92], [0.406, 9.641, 22.916], [7.448, 3.144, 19.105], [2.157, 1.905, 21.158], [3.231, 10.092, 12.654], [3.854, 8.455, 19.314], [3.905, 6.835, 22.978], [5.627, 7.459, 18.758], [9.158, 1.908, 21.158], [0.293, 5.669, 18.77], [0.278, 0.26, 18.645], [2.284, 4.734, 18.782], [3.906, 3.025, 21.447], [4.599, 8.473, 12.631], [4.223, 5.432, 15.717], [2.141, 9.499, 18.823], [2.156, 5.685, 22.551], [5.656, 4.44, 20.964], [3.906, 1.585, 22.974], [3.908, 9.643, 22.923], [0.729, 6.635, 13.116], [7.406, 1.586, 22.971], [9.154, 9.685, 20.962], [0.502, 3.178, 19.226], [3.998, 1.745, 16.751], [9.158, 4.434, 20.961], [0.407, 1.583, 22.977], [0.501, 8.411, 19.391], [9.17, 9.34, 18.82], [2.223, 5.42, 13.714], [9.157, 5.688, 22.545], [3.469, 2.646, 14.844], [0.408, 8.271, 21.445], [2.159, 4.434, 20.966], [1.924, 9.014, 12.899], [9.336, 2.626, 17.256], [2.05, 8.947, 16.895], [6.945, 6.054, 15.036], [9.607, 2.948, 14.074], [5.213, 10.324, 15.142], [1.994, 2.06, 12.418], [3.12, 5.273, 11.398], [10.359, 6.501, 16.847], [9.023, 5.254, 16.998], [7.164, 4.732, 14.307], [0.421, 0.266, 11.588], [2.806, 0.824, 18.051], [1.008, 0.755, 15.874], [9.54, 8.104, 17.252], [2.375, 3.253, 17.196], [4.79, 6.577, 13.29], [5.338, 6.829, 15.248], [5.574, 2.977, 17.281], [10.459, 6.591, 14.93], [3.524, 1.405, 13.302], [3.354, 6.03, 12.719]]}, "structure_after_r2SCAN": {"cell_angstrom": [10.5, 10.5, 28.0], "elements": "O O O O Si O O Si O Si O Si O O O O O Si Si O O Si Si Si O Si O O O Si O O O Si Si O O O Si O Si O O Si O Si O O Si O O O O O Si O O O O O O Si O Si Si O O O Si O O Si O O Hf O O O O O Hf O Hf Hf O O O Hf Hf O Hf Hf O O Hf Hf O O O O O O O O O Hf O O Hf Hf O O O O O O O Hf O O O Hf Hf Hf O Hf Hf O O O Hf O O O Hf O O O Hf O Hf O Hf O Be O O O Nb Be O O Nb O Be O O O O O O Nb O O Nb Be", "tags": "1110101011001110101010100111111101010000011100000000000110011100111100011122121222121121222221111111221212212122121121211121112222122112211121221111111111111111111111", "positions_angstrom": [[0.382, 8.263, 11.967], [7.566, 8.288, 9.337], [9.957, 2.462, 12.188], [5.884, 2.443, 5.294], [0.647, 1.726, 11.368], [0.564, 1.267, 5.21], [7.216, 1.952, 12.077], [8.22, 1.629, 8.095], [8.894, 6.12, 9.269], [3.03, 5.909, 9.97], [4.979, 0.571, 7.06], [3.121, 4.092, 7.477], [6.065, 8.857, 11.452], [0.232, 9.0, 9.46], [1.385, 8.581, 14.111], [8.508, 2.124, 5.055], [8.653, 9.445, 11.26], [9.2, 8.319, 5.672], [1.505, 8.241, 8.799], [8.0, 7.351, 5.066], [5.46, 0.668, 9.725], [5.835, 0.018, 8.313], [7.484, 8.369, 10.94], [1.862, 1.843, 8.572], [3.276, 1.653, 5.426], [4.233, 8.07, 8.723], [8.27, 2.047, 9.656], [3.413, 4.917, 8.784], [10.094, 5.644, 11.756], [10.229, 9.315, 10.98], [7.959, 4.311, 10.991], [1.712, 6.757, 9.445], [7.012, 6.582, 7.343], [8.752, 5.716, 10.869], [3.934, 6.487, 5.964], [2.935, 8.998, 9.08], [9.583, 1.3, 7.291], [5.411, 6.386, 5.27], [4.66, 1.943, 6.244], [0.157, 7.94, 5.022], [6.974, 6.236, 5.742], [8.562, 4.098, 13.968], [3.251, 1.956, 9.438], [7.32, 2.871, 10.711], [1.915, 0.639, 7.48], [9.534, 1.0, 5.688], [1.792, 3.168, 7.609], [2.84, 7.321, 5.105], [8.152, 7.243, 8.303], [7.395, 0.229, 7.906], [2.162, 9.77, 5.219], [4.149, 7.168, 7.406], [7.429, 4.682, 5.423], [3.195, 5.057, 6.189], [1.643, 8.293, 5.602], [4.404, 1.898, 11.796], [4.282, 7.069, 10.041], [9.048, 9.944, 5.421], [7.467, 2.858, 7.336], [7.828, 6.898, 11.537], [5.82, 3.135, 10.093], [6.53, 1.842, 13.565], [4.41, 3.12, 7.334], [1.981, 0.748, 5.835], [4.667, 1.991, 10.203], [0.76, 1.994, 9.765], [5.479, 8.98, 8.426], [3.255, -0.208, 15.094], [7.337, 3.072, 5.728], [9.196, 7.953, 7.275], [1.437, 8.235, 7.199], [1.768, 9.473, 15.387], [5.398, 0.653, 13.74], [7.831, -0.178, 17.795], [1.949, -0.183, 22.264], [0.196, 6.216, 22.689], [5.267, 7.468, 16.625], [1.952, 9.064, 20.68], [5.053, 8.507, 14.245], [5.45, 9.071, 20.677], [8.948, -0.181, 22.262], [5.449, 6.544, 20.878], [0.558, 1.261, 17.339], [5.449, -0.179, 22.261], [3.872, 5.207, 18.54], [6.511, 5.3, 18.315], [5.449, 1.294, 20.871], [5.362, 3.754, 18.604], [7.2, 7.658, 21.16], [7.2, 3.776, 22.634], [5.448, 5.071, 22.265], [0.2, 2.404, 21.162], [3.7, 3.775, 22.637], [0.494, 3.076, 14.841], [7.188, 1.351, 16.913], [2.329, 4.146, 15.262], [7.804, 1.469, 14.64], [3.62, 2.668, 19.042], [2.564, 7.346, 12.292], [1.643, 5.29, 16.738], [0.199, 3.774, 22.634], [8.95, 6.539, 20.868], [6.059, 3.298, 14.016], [7.202, 6.218, 22.687], [7.181, 7.823, 19.059], [7.2, 2.408, 21.16], [1.949, 6.537, 20.874], [5.502, 0.184, 16.261], [3.698, 7.656, 21.164], [9.097, 3.677, 18.478], [7.199, 9.026, 22.635], [0.198, 9.023, 22.631], [7.263, 2.602, 18.826], [1.949, 1.287, 20.873], [3.084, 9.837, 12.452], [3.616, 7.896, 19.037], [3.697, 6.217, 22.692], [5.413, 6.953, 18.484], [8.95, 1.29, 20.873], [0.122, 5.083, 18.628], [0.071, -0.286, 18.397], [2.102, 4.192, 18.561], [3.698, 2.407, 21.162], [4.47, 8.173, 12.364], [4.104, 5.092, 15.487], [1.919, 8.959, 18.559], [1.948, 5.067, 22.266], [5.448, 3.822, 20.679], [3.698, 0.967, 22.688], [3.7, 9.025, 22.638], [0.64, 6.574, 13.175], [7.198, 0.968, 22.686], [8.946, 9.067, 20.677], [0.29, 2.578, 18.974], [3.801, 1.344, 16.631], [8.95, 3.816, 20.676], [0.199, 0.965, 22.692], [0.292, 7.8, 19.048], [8.922, 8.856, 18.546], [2.076, 5.232, 13.612], [8.949, 5.07, 22.26], [3.35, 2.296, 14.737], [0.2, 7.653, 21.16], [1.951, 3.816, 20.681], [1.844, 8.747, 12.626], [9.174, 2.152, 16.935], [1.841, 8.444, 16.622], [6.827, 5.809, 14.816], [9.467, 2.593, 14.03], [5.01, 9.936, 14.96], [1.928, 1.927, 12.352], [3.003, 5.03, 11.261], [10.209, 6.111, 16.84], [8.88, 4.84, 16.839], [7.048, 4.422, 14.237], [0.395, 0.164, 11.493], [2.536, 0.311, 17.804], [0.757, 0.244, 15.584], [9.228, 7.675, 16.969], [2.151, 2.787, 16.958], [4.652, 6.291, 13.054], [5.189, 6.515, 15.004], [5.42, 2.556, 16.968], [10.382, 6.223, 14.949], [3.42, 1.124, 13.181], [3.18, 5.779, 12.578]]}, "run_times": ["melt and quench of 2 cells with the learned potential PET-MAD, 64 runs (166 atoms): 3,505 to 8,430 s each on 4 vCPUs (AMD EPYC).", "r²SCAN relaxation, 128 runs (166 atoms): 115 to 928 s each on 16 vCPUs (AMD EPYC, Intel Xeon).", "HSE06 single point, 4 runs (166 atoms): 408 to 660 s each on 16 vCPUs (AMD EPYC, Intel Xeon)."]}